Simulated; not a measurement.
{"formula": "BaZnPF", "space_group": "P4/nmm", "property": "point defect", "of": {"defect": "O on P's site"}, "method": {"name": "HSE06 supercell at one k-point, with the atoms held where r²SCAN left them after a search in PBEsol, and corrected for its size", "program": "VASP 6.6.1, with our DFT code for the band gap and the permittivities, and pydefect 0.10.1 for the correction"}, "notes": ["Charges from +1 to −1 were calculated, in a supercell of 64 atoms whose images lie 11.7 Å apart. There, at one mean-value k-point, away from Γ, VASP relaxed ten defect structures with PBEsol, and then, with r²SCAN, the best at each charge that the defect held. A relaxation stops, often at its first step in the second functional, once it is predicted to gain under 4 meV more in the first or 8 meV in the second, and that gain is counted. One that runs out of steps may have up to 50 meV left. The size correction (after Kumagai and Oba) uses a static permittivity of 12.8 to 17.4 by axis.", "Only the nearest neighbours are listed, so longer bonds may be left out.", "A shallow level's depth isn't the hybrid's own, since the model takes its mass and permittivity from the study in r²SCAN."], "values": {"host_band_gap_eV": 1.23, "stable_charges": [1, 0], "transition_levels": [{"charges": "+1/0", "above_valence_band_eV": 1.21, "below_conduction_band_eV": 0.01, "kind": "shallow donor"}]}, "structure": {"origin_choice": 2, "cell": {"a": 4.141, "c": 9.497}, "sites": [["Ba", "2c", 0.25, 0.25, 0.3312], ["Zn", "2a", 0.75, 0.25, 0], ["P", "2c", 0.25, 0.25, 0.8531], ["F", "2b", 0.75, 0.25, 0.5]], "relaxed_in": "r²SCAN", "starting_structure": "a measured one from the Crystallography Open Database"}, "ground_state": {"method": "r²SCAN", "program": "our DFT code", "energy_above_hull_meV_per_atom": 0, "magnetic_order": "none"}, "notes_on_the_results": {"notes": ["VASP then ran HSE06 on four of the defect's structures and on the perfect cell, with the atoms held. Those are the states that were stable in r²SCAN or might become so, and the hybrid hasn't tested any other charge. The valence-band top is the perfect cell's highest level, moved by r²SCAN's step from its k-point to the true top, and the gap of 1.2 eV is HSE06's by our DFT code.", "As the Fermi level rises through the gap, the defect's charge goes from +1 to 0. (+1/0) is shallow: no deeper state of its electron was found, and a hydrogen-like model with a calculated band mass of 0.26 free-electron masses binds it by roughly 0.014 eV. No negative state was found to be stable in the gap (though the crossing (+1/−1) lies only 0.07 eV inside the conduction band).", "Counting from the valence-band top, the study from r²SCAN's energies, in the same gap, has (+1/0) shallow, about 0.014 eV from the conduction-band bottom by a hydrogen-like model.", "At a charge of +1, it has 2 Zn at 1.99 Å and 3 Ba at 2.74 to 3.50 Å, where P had 4 Zn at 2.50 Å and 4 Ba at 3.41 Å (of which 1 Ba is now 4.21 Å away and 2 Zn are now 3.30 Å away), and lies 0.8 Å off the site.", "The remaining notes are on the crystal's structure and ground state.", "At its size, the gap in r²SCAN is typically 20 to 40% too narrow, by our tests, and can be under half the real one."], "on_the_method": {"known_error": "Twenty donors' levels were 0.13 eV from measured ones on average, but the eight deeper than 0.1 eV were 0.3 off and the worst 1.2."}}, "run_times": {"this_property": ["Our DFT code, r²SCAN single point (8 atoms, 64 k-points): 8 s on 4 vCPUs (AMD EPYC).", "Our DFT code, HSE06 single point (8 atoms, 147 k-points): 25 s on 16 vCPUs (Intel Xeon).", "Our DFT code, r²SCAN single point with band energies (8 atoms, 147 k-points, bands at 4 k-points): 6 s on 4 vCPUs (Intel Xeon).", "Our DFT code, r²SCAN DFPT Γ-point phonons, permittivity and Born charges with their ground state (8 atoms, 256 k-points, further k-points of its own for the field's response): 48 s on 16 vCPUs (AMD EPYC).", "pydefect, finite-size charge corrections, 11 runs: 2 to 3 s each on 4 vCPUs, summing to 25 s.", "Its runs, timed or not, include those on the perfect crystal, and the semilocal search for the defect's structures."]}}